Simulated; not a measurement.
{"series": "Guests making the same hops into vacancies of amorphous MoN, in which only the guest changes", "guest": "Si", "host": "amorphous MoN", "what": "One Si atom on a site of Mo, hopping into a vacancy of that site's element beside it. A real glass needn't diffuse by vacancies, which can close up, above all when it's warm.", "method": "Plane-wave PAW DFT in our DFT code, in neutral cells at the host's own lattice, with a Gaussian smearing of 0.1 eV and no vibrational terms. r²SCAN relaxed the atoms to about 0.025 eV/Å, and ran climbing-image elastic bands to 0.06, at the one k-point (¼, ¼, ¼) and without the program's default test that a top has only one unstable direction. Its energies are single points with a search for lower electronic states, on a shifted 2×2×2 mesh, with a smooth cutoff centred on 510 eV, and are extrapolated to no smearing. PBEsol and RPBE have the same structures, scaled to the host's volume in that functional, with no relaxation or search of their own, so a very low barrier can come out negative. They start from r²SCAN's state, or for a foreign guest from V to Ni afresh, with a moment on it.", "search": "The learned potential PET-MAD-S 1.6 tried 24 random vacancies, each with up to three of its nearest like atoms. 24 stayed open at both ends of a hop with a barrier, and each took its easiest such hop. r²SCAN ran 12 of them for the host's own atom, and these are among those that it confirmed. So they aren't a fair sample of all its sites, and probably favour that atom over a guest. A guest starts from that atom's band. The potential also relaxed three bowed paths for it, and r²SCAN ran the lowest that went another way, if that was about as low. Other neighbours' hops, and the vacancy's way back round the guest, weren't tried.", "definitions": "The substitution energy is that of exchanging a host atom for the guest, with both elements as reservoirs. It and the binding count from any lower state to which the host relaxed once its atom was put back (host_settled_by_eV). A vacancy's formation energy is against its own element too. The binding is positive where the guest makes the vacancy cheaper to form. The barrier is the path's top over its start. The activation over the host's own atom is the guest's barrier, less that atom's on the same hop and less the binding. An element's reference is its crystal, relaxed in each functional: diamond-type Si; body-centred cubic Mo. A rate is (kT/h) exp(−barrier/kT), with that prefactor assumed, for a guest that is already at the start. It ignores the hop back, and so is no rate of diffusion. Neighbours lie within 0.45 Å of the sum of the two covalent radii. Charges and volumes are Bader's, and are null where the program warned of unstable basins at or beside the guest, and for Be, whose charges proved erratic. Moments are Hirshfeld's, and in a host that is otherwise no magnet a small one on the cell alone may be an artefact. atoms_near lists those within 3.6 Å of the guest, by their x, y and z from it in Å. band is at the one k-point, and gives each image's distance of the guest from its start in Å, and its energy in eV. Of the other bands, an unfinished one was usually stopped as too high, so its top is no saddle, and one to no well ends under 0.05 eV below its top. band's_warnings are the program's own codes. estimated_change_at_a_relaxed_volume_eV comes from the pressures and the bulk modulus, and isn't included in any value.", "lab_check": "This sort of host hasn't been checked. In metallic glasses, changes between guests in the main method's mean activation over the host's own atom missed those in measured activation energies of diffusion by 105% of their size.", "known_errors": "Sites differ, and one guest's barriers in one host scatter by a median 60% of their mean. A missed path leaves a barrier too high. Twice as many bowed paths from another seed moved 48 barriers by a mean of 0.000 eV (0.0% of their mean size). Going from the one k-point to the mesh moved 1309 barriers of voids and vacancies by a mean of 0.05 eV (5% of their mean size), and a 3×3×3 mesh then moved 16 voids' barriers by a mean of 0.02 eV (1% of their mean size). VASP's r²SCAN, on the same structures, differed from 23 barriers by a mean of 0.005 eV (0.5% of their mean size). The test of a top's order left 13 voids' barriers unchanged, 12 of them in metallic glasses. Three more, in trial cells of nitrides, gave no comparison, as the repeat found a lower start. No larger cell was tried.", "the_host": {"cells": "3 periodic cells with no surface, chosen from four or five for a low energy and no strong Bragg peak, though so small a cell can be partly ordered or demixed. Learned potentials quenched them from the melt (NEP89, under 1 GPa, at about 400 K/ps; PET-MAD-S 1.6 at about 200 K/ps), with springs to keep hot anions from pairing. The learned PET-MAD-S 1.6 annealed each briefly and kept whichever of 430 or more local disturbances, swaps of unlike atoms among them, lowered it, and r²SCAN relaxed it to about zero stress. Such a glass can still settle further, and a deposited film can be more porous, less pure or crystalline.", "atoms_in_a_cell": {"Mo": 56, "N": 56}, "in_r²SCAN_without_spin": {"density_g_cm3": 7.95, "one_cell's_rough_bulk_modulus_GPa": 240, "states_at_the_Fermi_level_per_eV_and_atom": 0.39, "mean_Bader_charges_e": {"Mo": 1.4, "N": -1.4}}}, "over_the_hops": {"on_Mo_sites": {"substitution_energy_eV": {"count": 4, "mean": {"r²SCAN": 0.49, "PBEsol": 0.49, "RPBE": 0.51}, "r²SCAN's_range": [0.04, 0.97], "r²SCAN's_standard_error": 0.2, "methods'_agreement_beyond_0.05_eV": {"on_each_member's_sign": {"agree": 3, "disagree": 1}, "on_each_pair's_order": {"agree": 5, "disagree": 0, "too_close_to_tell": 1}}}, "binding_to_the_vacancy_eV": {"count": 1, "mean": {"r²SCAN": 0.78, "PBEsol": 0.76, "RPBE": 0.57}, "methods'_agreement_beyond_0.05_eV": {"on_each_member's_sign": {"agree": 1, "disagree": 0}}}, "barrier_eV": {"count": 3, "mean": {"r²SCAN": 0.91, "PBEsol": 0.93, "RPBE": 0.88}, "r²SCAN's_range": [0.33, 1.38], "r²SCAN's_standard_error": 0.31, "methods'_agreement_beyond_0.05_eV": {"on_each_member's_sign": {"agree": 3, "disagree": 0}, "on_each_pair's_order": {"agree": 3, "disagree": 0}}}, "activation_over_the_host's_own_atom_eV": {"count": 1, "mean": {"r²SCAN": -1.61, "PBEsol": -1.56, "RPBE": -1.32}, "methods'_agreement_beyond_0.05_eV": {"on_each_member's_sign": {"agree": 1, "disagree": 0}}}}}, "hops": [{"hop": 1, "cell": 1, "between_sites_of": "Mo", "no_binding": "Beside the vacancy the guest led to an arrangement that is lower for the host's own atom too, and that gain would count as binding.", "barrier_eV": {"r²SCAN": 1.38, "PBEsol": 1.32, "RPBE": 1.4}, "end_over_start_eV": {"r²SCAN": -0.79, "PBEsol": -0.69, "RPBE": -0.7}, "substitution_energy_eV": {"r²SCAN": 0.97, "PBEsol": 0.97, "RPBE": 0.96}, "barrier_of_the_host's_own_atom_eV": {"r²SCAN": 0.97, "PBEsol": 1.08, "RPBE": 1.12}, "vacancy's_formation_energy_with_no_guest_eV": {"PBEsol": 2.92, "RPBE": 2.32}, "log10_of_the_hop's_rate_per_s": {"100 °C": {"r²SCAN": -5.7, "PBEsol": -5.0, "RPBE": -6.0, "spread": 1.0}, "400 °C": {"r²SCAN": 2.8, "PBEsol": 3.2, "RPBE": 2.6, "spread": 0.6}}, "in_r²SCAN": {"with_no_vacancy": {"distance_from_the_site_Å": 0.4, "neighbours": {"Mo": {"count": 8, "shortest_Å": 2.64, "mean_Å": 2.88}, "N": {"count": 4, "shortest_Å": 1.78, "mean_Å": 1.84}}, "charge_e": 2.54, "volume_Å³": 5.1, "moment_μB": 0.0}, "at_the_start": {"neighbours": {"Mo": {"count": 7, "shortest_Å": 2.62, "mean_Å": 2.83}, "N": {"count": 3, "shortest_Å": 1.78, "mean_Å": 1.8}}, "charge_e": 2.09, "volume_Å³": 7.3, "moment_μB": 0.0, "atoms_near": "N 0.58 -0.60 1.57; N -1.14 -1.36 -0.29; N 1.62 -0.35 -0.76; N 0.61 2.34 -0.23; Mo -0.85 1.98 -1.49; Mo -2.59 0.21 0.32; Mo 0.81 0.01 -2.71; Mo -1.64 -0.84 -2.22; Mo 2.65 -0.45 1.16; Mo -0.64 -2.43 1.50; Mo 0.26 -2.53 -1.56; Mo 0.63 0.80 3.02; N -2.06 -1.15 2.25; N -2.51 2.14 -0.43; N 0.89 -3.39 0.23; Mo 3.20 1.08 -1.06; N -1.15 0.80 -3.27; Mo 1.94 2.78 1.19"}, "at_the_top": {"neighbours": {"Mo": {"count": 4, "shortest_Å": 2.44, "mean_Å": 2.66}, "N": {"count": 1, "shortest_Å": 1.77, "mean_Å": 1.77}}, "charge_e": 1.08, "volume_Å³": 12.1, "moment_μB": 0.0, "atoms_near": "N 0.98 1.10 -0.99; N -1.92 1.01 -0.89; Mo 0.70 -0.30 2.31; Mo -2.33 -0.96 -0.31; N 0.68 1.66 1.98; Mo -0.73 0.97 -2.40; N 1.74 -1.58 -1.51; N 0.92 -2.35 1.28; Mo 2.24 1.84 0.64; N -1.27 -2.60 -0.98; Mo 2.62 -1.67 0.41; Mo 2.90 0.27 -1.62; Mo -1.96 -0.58 2.68; N -2.00 -2.28 1.62; N -3.23 0.41 1.27; Mo 0.95 -1.02 -3.31"}, "moving_most_across_the_top": "the guest", "at_the_end": {"neighbours": {"Mo": {"count": 5, "shortest_Å": 2.7, "mean_Å": 2.84}, "N": {"count": 3, "shortest_Å": 1.77, "mean_Å": 1.78}}, "charge_e": 2.14, "volume_Å³": 7.0, "moment_μB": 0.0}, "jump_Å": 3.34, "neighbours_left_behind": 10, "other_atoms_that_moved_over_1_Å": ["Mo 1.1"], "band": [[0.0, 0.0], [0.1, 0.56], [0.1, 0.38], [0.3, 0.08], [0.3, 0.36], [0.7, 0.65], [1.2, 1.38], [2.0, 0.14], [2.4, 0.09], [2.9, -0.73], [3.3, -0.85]], "band's_warnings": ["neb_end_point"], "other_bands'_tops_eV": ["1.67"], "moved_with_spin": false, "rise_in_the_cell's_pressure_from_start_to_top_GPa": -0.79, "estimated_change_at_a_relaxed_volume_eV": {"barrier": -0.03}}}, {"hop": 2, "cell": 1, "between_sites_of": "Mo", "no_barrier": "The guest hardly rests at its start, as its path rises by under 0.05 eV, on the band or in the single points.", "no_binding": "The pair falls from its start with hardly any barrier, so that is no resting place.", "substitution_energy_eV": {"r²SCAN": 0.36, "PBEsol": 0.52, "RPBE": 0.52}, "barrier_of_the_host's_own_atom_eV": {"r²SCAN": 1.17, "PBEsol": 1.1, "RPBE": 1.17}, "vacancy's_formation_energy_with_no_guest_eV": {"r²SCAN": 1.93, "PBEsol": 2.22, "RPBE": 1.52}, "in_r²SCAN": {"with_no_vacancy": {"distance_from_the_site_Å": 0.4, "neighbours": {"Mo": {"count": 5, "shortest_Å": 2.85, "mean_Å": 2.94}, "N": {"count": 5, "shortest_Å": 1.74, "mean_Å": 1.84}}, "charge_e": 3.13, "volume_Å³": 3.2, "moment_μB": 0.0}, "at_the_start": {"neighbours": {"Mo": {"count": 4, "shortest_Å": 2.88, "mean_Å": 2.93}, "N": {"count": 5, "shortest_Å": 1.73, "mean_Å": 1.92}}, "charge_e": 3.02, "volume_Å³": 3.8, "moment_μB": 0.0, "atoms_near": "N -1.28 0.73 0.92; N 1.46 1.16 0.12; N 0.89 -1.42 1.00; N -0.49 0.90 -1.67; N -1.33 -1.50 -0.53; N 1.67 -1.12 -1.51; Mo -2.56 -0.89 0.98; Mo 2.73 -0.96 0.21; Mo 0.83 2.48 -1.41; Mo 0.13 -2.43 -1.70; Mo 1.01 -0.01 -3.09; Mo -1.26 2.62 1.60; Mo 1.23 2.97 1.25; N 0.36 2.07 2.86"}}}, {"hop": 3, "cell": 2, "between_sites_of": "Mo", "no_binding": "Beside the vacancy the guest led to an arrangement that is lower for the host's own atom too, and that gain would count as binding.", "doubts": ["Some of these results are doubtful; see the notes after them."], "barrier_eV": {"r²SCAN": 1.02, "PBEsol": 1.08, "RPBE": 0.9}, "end_over_start_eV": {"r²SCAN": 0.3, "PBEsol": 0.35, "RPBE": 0.2}, "substitution_energy_eV": {"r²SCAN": 0.04, "PBEsol": -0.09, "RPBE": 0.07}, "barrier_of_the_host's_own_atom_eV": {"r²SCAN": 1.79, "PBEsol": 1.87, "RPBE": 1.65}, "vacancy's_formation_energy_with_no_guest_eV": {"r²SCAN": 1.06, "PBEsol": 1.34, "RPBE": 0.83}, "log10_of_the_hop's_rate_per_s": {"100 °C": {"r²SCAN": -0.9, "PBEsol": -1.7, "RPBE": 0.7, "spread": 2.4}, "400 °C": {"r²SCAN": 5.5, "PBEsol": 5.1, "RPBE": 6.4, "spread": 1.3}}, "in_r²SCAN": {"with_no_vacancy": {"distance_from_the_site_Å": 0.2, "neighbours": {"Mo": {"count": 5, "mean_Å": 2.75}, "N": {"count": 3, "shortest_Å": 1.88, "mean_Å": 1.91}}, "charge_e": 1.53, "volume_Å³": 9.4, "moment_μB": 0.0, "cell's_moment_μB": 0.0}, "at_the_start": {"neighbours": {"Mo": {"count": 4, "shortest_Å": 2.7, "mean_Å": 2.94}, "N": {"count": 3, "shortest_Å": 1.8, "mean_Å": 1.83}}, "charge_e": 1.93, "volume_Å³": 9.2, "moment_μB": 0.0, "cell's_moment_μB": 0.8, "atoms_near": "N -0.74 -1.34 0.95; N 0.65 -1.25 -1.16; N -1.07 0.59 -1.42; Mo 0.81 2.12 1.46; N -0.88 2.52 0.53; N 2.08 -1.51 1.48; Mo 2.46 -1.64 -0.42; Mo -0.41 -2.92 -0.56; Mo -0.60 -1.12 -2.79; Mo -0.13 2.88 -1.27; Mo -2.96 -0.11 -1.30; Mo -2.64 -1.05 1.64; N 1.51 2.01 -2.11; Mo 2.89 1.41 -0.80; N -3.15 0.82 1.07; Mo 0.50 -2.83 2.03; N 2.78 1.90 1.06; Mo 2.99 0.13 1.98"}, "at_the_top": {"neighbours": {"Mo": {"count": 4, "mean_Å": 2.87}, "N": {"count": 4, "shortest_Å": 1.79, "mean_Å": 1.85}}, "charge_e": 2.55, "volume_Å³": 7.2, "moment_μB": 0.0, "cell's_moment_μB": 0.2, "atoms_near": "N 0.33 -0.99 1.45; N 0.90 1.44 0.59; N 1.48 -0.71 -0.82; N -1.12 -1.15 -1.15; Mo 0.15 -2.58 -0.36; N -2.26 -0.82 1.26; Mo 2.80 0.80 -0.45; Mo 2.06 0.06 2.12; Mo -2.91 -0.29 -0.53; Mo 0.68 3.11 -0.82; Mo -0.07 2.77 1.79; Mo -1.19 -0.80 2.99; Mo -2.67 1.04 2.01; Mo -2.19 2.75 -0.06; Mo 2.08 -0.89 -2.71"}, "moving_most_across_the_top": "N, 2.0 Å from the guest", "at_the_end": {"neighbours": {"Mo": {"count": 6, "shortest_Å": 2.65, "mean_Å": 2.8}, "N": {"count": 3, "shortest_Å": 1.79, "mean_Å": 1.93}}, "charge_e": 1.44, "volume_Å³": 11.1, "moment_μB": 0.0, "cell's_moment_μB": 0.3}, "jump_Å": 2.93, "neighbours_left_behind": 7, "other_atoms_that_moved_over_1_Å": [], "band": [[0.0, 0.0], [0.7, 0.04], [0.9, 0.51], [1.6, 0.88], [2.1, 0.45], [2.9, 0.12], [2.8, 0.35], [2.5, 0.76], [2.4, 0.96], [2.5, 0.5], [2.9, 0.2]], "band's_warnings": ["neb_end_point"], "moved_with_spin": false, "rise_in_the_cell's_pressure_from_start_to_top_GPa": 1.11, "estimated_change_at_a_relaxed_volume_eV": {"barrier": 0.01}}, "notes_on_the_results": {"doubts": ["At the start, a host atom lies over 1 Å from its place in the hop of the host's own atom.", "At the end, a host atom lies over 1 Å from its place in the hop of the host's own atom."]}}, {"hop": 4, "cell": 3, "between_sites_of": "Mo", "doubts": ["Some of these results are doubtful; see the notes after them."], "barrier_eV": {"r²SCAN": 0.33, "PBEsol": 0.39, "RPBE": 0.33}, "end_over_start_eV": {"r²SCAN": -0.83, "PBEsol": -0.98, "RPBE": -0.68}, "substitution_energy_eV": {"r²SCAN": 0.6, "PBEsol": 0.57, "RPBE": 0.5}, "binding_to_the_vacancy_eV": {"r²SCAN": 0.78, "PBEsol": 0.76, "RPBE": 0.57}, "activation_over_the_host's_own_atom_eV": {"r²SCAN": -1.61, "PBEsol": -1.56, "RPBE": -1.32}, "barrier_of_the_host's_own_atom_eV": {"r²SCAN": 1.16, "PBEsol": 1.19, "RPBE": 1.07}, "vacancy's_formation_energy_with_no_guest_eV": {"PBEsol": 1.6, "RPBE": 0.71}, "log10_of_the_hop's_rate_per_s": {"100 °C": {"r²SCAN": 8.4, "PBEsol": 7.6, "RPBE": 8.5, "spread": 0.9}, "400 °C": {"r²SCAN": 10.7, "PBEsol": 10.2, "RPBE": 10.7, "spread": 0.5}}, "in_r²SCAN": {"with_no_vacancy": {"distance_from_the_site_Å": 0.3, "neighbours": {"Mo": {"count": 4, "shortest_Å": 2.53, "mean_Å": 2.76}, "N": {"count": 3, "shortest_Å": 1.77, "mean_Å": 1.78}}, "charge_e": 2.23, "volume_Å³": 6.9, "moment_μB": 0.0}, "at_the_start": {"neighbours": {"Mo": {"count": 4, "shortest_Å": 2.57, "mean_Å": 2.84}, "N": {"count": 3, "shortest_Å": 1.74, "mean_Å": 1.76}}, "charge_e": 2.32, "volume_Å³": 6.9, "moment_μB": 0.0, "atoms_near": "N 1.20 -0.57 1.14; N -0.62 -1.05 -1.25; N -1.33 0.20 1.18; Mo 0.38 2.28 -1.13; N 1.85 1.96 0.46; Mo 0.06 0.28 2.81; N -1.88 1.99 -0.83; Mo -1.65 0.43 -2.37; Mo -2.50 -1.59 -0.71; N 0.31 0.83 -2.95; N -1.75 -2.41 1.00; Mo -2.37 1.91 1.11; Mo 2.66 0.60 1.90; Mo 0.66 3.00 1.67; Mo 0.03 -1.56 -3.13; N 1.75 -2.17 -2.11"}, "at_the_top": {"neighbours": {"Mo": {"count": 3, "shortest_Å": 2.87, "mean_Å": 2.94}, "N": {"count": 3, "shortest_Å": 1.69, "mean_Å": 1.71}}, "charge_e": 2.75, "volume_Å³": 5.9, "moment_μB": 0.0, "cell's_moment_μB": 0.7}, "moving_most_across_the_top": "the guest", "at_the_end": {"neighbours": {"Mo": {"count": 1, "shortest_Å": 2.81, "mean_Å": 2.81}, "N": {"count": 4, "shortest_Å": 1.74, "mean_Å": 1.76}}, "charge_e": 3.15, "volume_Å³": 3.4, "moment_μB": 0.0, "cell's_moment_μB": 0.6}, "jump_Å": 2.19, "neighbours_left_behind": 5, "other_atoms_that_moved_over_1_Å": ["Mo 1.2"], "band": [[0.0, 0.0], [0.4, 0.38], [1.1, -0.82], [1.3, -0.44], [1.8, -0.81], [1.8, -1.17], [1.8, -1.21], [1.9, -0.62], [2.0, -0.92], [2.1, -0.6], [2.2, -0.82]], "band's_warnings": ["neb_end_point"], "moved_with_spin": false, "rise_in_the_cell's_pressure_from_start_to_top_GPa": 0.52, "estimated_change_at_a_relaxed_volume_eV": {"barrier": 0.01}}, "notes_on_the_results": {"doubts": ["Between its ends the band dips 0.4 eV below both, so the barrier isn't that of leaving the lowest state on the way."]}}], "run_times": ["r²SCAN relaxations and elastic bands in our DFT code, for a hop into a vacancy, 4 runs (111 atoms): 52 to 77 s each on one H100.", "searches for lower electronic states, and single points in r²SCAN, PBEsol and RPBE, in our DFT code, 6 runs (111 to 112 atoms): 28 to 104 s each on one H200.", "a search for paths on the learned potential PET-MAD-S 1.6, 4 runs (111 atoms): 509 to 740 s each on 4 vCPUs (AMD EPYC).", "r²SCAN relaxations and elastic bands in our DFT code, for a hop into a vacancy, 4 runs (111 atoms): 633 to 2,818 s each on 16 vCPUs (AMD EPYC, AMD EPYC 9755, Intel Xeon).", "searches for lower electronic states, and single points in r²SCAN, PBEsol and RPBE, in our DFT code, 7 runs (111 to 112 atoms): 916 to 8,087 s each on 16 vCPUs (AMD EPYC, AMD EPYC 9755, Intel Xeon).", "r²SCAN relaxations in our DFT code, of a guest on the host's site, 4 runs (112 atoms): 162 to 288 s each on 8 vCPUs (AMD EPYC).", "searches for lower electronic states, and single points in r²SCAN, PBEsol and RPBE, in our DFT code, 2 runs (111 to 112 atoms): 51 to 133 s each on one H100.", "r²SCAN relaxation of an element's crystal in our DFT code, 2 runs (1 to 2 atoms): 6 to 9 s each on 8 vCPUs (AMD EPYC).", "PBEsol relaxation of an element's crystal in our DFT code, 2 runs (1 to 2 atoms): 5 to 7 s each on 8 vCPUs (AMD EPYC).", "RPBE relaxation of an element's crystal in our DFT code, 2 runs (1 to 2 atoms): 6 s each on 8 vCPUs (AMD EPYC)."]}